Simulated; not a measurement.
{"material": "amorphous Ga₀.₇La₀.₃O₁.₅ on monolayer WS₂", "family": "amorphous insulators on monolayer channels", "design": {"channel": "WS2", "host": "Ga", "guest": "La", "share": 0.3, "nitrogen": 0}, "what": "one cell of amorphous Ga₀.₇La₀.₃O₁.₅", "formula": "Ga31La13O66", "method": "Quenched from the melt with the learned potential PET-MAD, which also gave the vibrations, and relaxed with its cell in r²SCAN (our DFT code). The gap with vibrations is from one snapshot, so its difference from the gap at rest is noisy. A gap is at Γ. It passes over one filled level for every 20 anions, and up to as many empty ones that are spread over fewer than ten atoms. The optical permittivity is from r²SCAN in VASP.", "check_against_measurements": {"summary": "This method failed its check, against 20 barriers for holes by photoemission on MoS₂ and WS₂ of one or more layers. A change of insulator was 1.31 eV off (root mean square), where 0.5 was allowed and predicting no change gives 1.28. The values were 1.0 eV off, and the worst, one each of TiO₂ and ZnO, 2.5 eV. Three changes of channel on silica were 0.95 eV off, against 0.57. Six conduction edges by internal photoemission were from 0.4 eV too low to 1.4 eV too high. These figures are from before hydrogen was tethered to the anions in the melt. The channel's gap, which the barrier for electrons subtracts, is unchecked, as are the density, the permittivity and the bonds.", "properties": {}}, "caveats": ["By our own rule, a cell is partly crystallised if its cations' strongest Bragg peak is over half a perfect crystal's. Glassy ones have 0.15 to 0.4 of it, and some lie between.", "The hybrid's gaps of these glasses can miss those of real films by about 2 eV either way. Silica's is 9.9 eV against a measured 8.9 (Afanas'ev and Stesmans, 2000)."], "quench_ps": 13.8, "partly_crystallised": false, "density_g_cm3": 5.379, "optical_permittivity_zz": 3.593, "gap_ev": {"r2scan": 3.258, "hse06": 4.319, "dielectric_dependent_pbe0": 5.325, "dielectric_dependent_pbe0_with_vibrations": 5.123}, "cations": {"Ga": {"anions_around": 4.226, "median_bond_angstrom": 1.865}, "La": {"anions_around": 7.308, "median_bond_angstrom": 2.562}}, "largest_force_left_ev_angstrom": 0.036, "structure_from_learned_potential": {"lattice_angstrom": [[11.587, 0.0, 0.0], [0.0, 11.587, 0.0], [0.0, 0.0, 11.587]], "sites_fractional": [["La", 0.3671, 0.7747, 0.6514], ["O", 0.8632, 0.2035, 0.0318], ["O", 0.4279, 0.0759, 0.3277], ["Ga", 0.7298, 0.7155, 0.8735], ["Ga", 0.8844, 0.4085, 0.7176], ["La", 0.2447, 0.8204, 0.0636], ["O", 0.7799, 0.7506, 0.7281], ["Ga", 0.3253, 0.5455, 0.071], ["Ga", 0.3965, 0.93, 0.3738], ["O", 0.6768, 0.2387, 0.4552], ["Ga", 0.5966, 0.465, 0.9982], ["O", 0.9623, 0.3041, 0.6271], ["La", 0.5007, 0.2631, 0.3575], ["Ga", 0.8669, 0.9357, 0.3191], ["Ga", 0.4979, 0.6053, 0.4303], ["Ga", 0.7823, 0.2843, 0.3419], ["O", 0.4062, 0.869, 0.2272], ["La", 0.2736, 0.0272, 0.8393], ["Ga", 0.0422, 0.3336, 0.9373], ["O", 0.6517, 0.506, 0.1349], ["O", 0.1675, 0.2685, 0.0154], ["O", 0.4907, 0.9005, 0.5023], ["O", 0.8157, 0.6346, 0.5135], ["Ga", 0.0762, 0.4892, 0.197], ["O", 0.4327, 0.4569, 0.9964], ["O", 0.3895, 0.2524, 0.17], ["Ga", 0.8951, 0.6818, 0.6517], ["O", 0.208, 0.6255, 0.9968], ["O", 0.748, 0.4161, 0.6454], ["O", 0.2017, 0.6613, 0.7188], ["O", 0.6465, 0.5761, 0.8798], ["O", 0.0133, 0.465, 0.0501], ["O", 0.9708, 0.5422, 0.6768], ["La", 0.7963, 0.1482, 0.5745], ["La", 0.684, 0.8254, 0.5386], ["Ga", 0.5318, 0.5721, 0.7592], ["O", 0.6247, 0.8333, 0.8859], ["O", 0.4437, 0.6916, 0.821], ["O", 0.8194, 0.7622, 0.9986], ["O", 0.6475, 0.0174, 0.6409], ["Ga", 0.7773, 0.2751, 0.9176], ["O", 0.3944, 0.6289, 0.3055], ["O", 0.5918, 0.7203, 0.3606], ["O", 0.4364, 0.1388, 0.9078], ["La", 0.7482, 0.6002, 0.2588], ["Ga", 0.7265, 0.8571, 0.0961], ["O", 0.4127, 0.9029, 0.9652], ["O", 0.2363, 0.2082, 0.7044], ["La", 0.4315, 0.0627, 0.1168], ["O", 0.2713, 0.8436, 0.4376], ["Ga", 0.9665, 0.8267, 0.9564], ["O", 0.6726, 0.0095, 0.0712], ["O", 0.7809, 0.1571, 0.8015], ["Ga", 0.239, 0.2892, 0.1587], ["O", 0.909, 0.9741, 0.9276], ["O", 0.4317, 0.1673, 0.55], ["Ga", 0.11, 0.7863, 0.7584], ["O", 0.9991, 0.6894, 0.8671], ["O", 0.409, 0.681, 0.0794], ["O", 0.3295, 0.3484, 0.4466], ["O", 0.8152, 0.9596, 0.4664], ["O", 0.9867, 0.0646, 0.6683], ["O", 0.0078, 0.8634, 0.3523], ["Ga", 0.4903, 0.733, 0.2175], ["O", 0.0287, 0.8486, 0.103], ["O", 0.2386, 0.0287, 0.0537], ["O", 0.1809, 0.7248, 0.2281], ["O", 0.9753, 0.6063, 0.2519], ["O", 0.0674, 0.3842, 0.3185], ["Ga", 0.0768, 0.2058, 0.6755], ["Ga", 0.6917, 0.5232, 0.5489], ["Ga", 0.1335, 0.5229, 0.7088], ["Ga", 0.2863, 0.2328, 0.5505], ["O", 0.4603, 0.4366, 0.7403], ["O", 0.5913, 0.6347, 0.6175], ["Ga", 0.4951, 0.7653, 0.9586], ["La", 0.5993, 0.0253, 0.8516], ["O", 0.9132, 0.2036, 0.3978], ["Ga", 0.0259, 0.7582, 0.235], ["O", 0.0059, 0.7906, 0.6329], ["Ga", 0.494, 0.0333, 0.5969], ["O", 0.2344, 0.4559, 0.1717], ["O", 0.125, 0.448, 0.8478], ["O", 0.1431, 0.1802, 0.2364], ["Ga", 0.9229, 0.0819, 0.8183], ["La", 0.374, 0.3234, 0.8597], ["O", 0.1418, 0.171, 0.4983], ["Ga", 0.2583, 0.7002, 0.3606], ["O", 0.166, 0.5884, 0.4265], ["O", 0.2088, 0.8986, 0.6781], ["La", 0.9829, 0.4914, 0.4596], ["O", 0.5984, 0.484, 0.4246], ["O", 0.6006, 0.7614, 0.1031], ["O", 0.0414, 0.1896, 0.8473], ["O", 0.1715, 0.423, 0.5972], ["Ga", 0.7685, 0.1238, 0.1347], ["O", 0.123, 0.8759, 0.8902], ["O", 0.3751, 0.6032, 0.5317], ["O", 0.6903, 0.2246, 0.2254], ["Ga", 0.0727, 0.5719, 0.9453], ["Ga", 0.2721, 0.488, 0.4931], ["Ga", 0.0652, 0.2294, 0.3634], ["O", 0.8235, 0.4351, 0.3542], ["O", 0.8918, 0.3798, 0.8716], ["O", 0.7972, 0.8188, 0.2361], ["La", 0.0474, 0.0805, 0.0798], ["O", 0.6314, 0.3227, 0.9366], ["O", 0.8872, 0.0475, 0.2101], ["O", 0.4341, 0.968, 0.7289], ["La", 0.0877, 0.9414, 0.5223]]}, "structure_after_r2scan": {"lattice_angstrom": [[11.629, -0.117, -0.109], [-0.117, 11.426, 0.212], [-0.109, 0.212, 11.676]], "sites_fractional": [["La", 0.3622, 0.7756, 0.6517], ["O", 0.8758, 0.2091, 0.0281], ["O", 0.4393, 0.076, 0.3232], ["Ga", 0.7319, 0.7152, 0.875], ["Ga", 0.8843, 0.4034, 0.7131], ["La", 0.2484, 0.8185, 0.068], ["O", 0.7776, 0.7467, 0.7279], ["Ga", 0.3279, 0.5423, 0.0684], ["Ga", 0.3966, 0.9301, 0.3711], ["O", 0.673, 0.2329, 0.4462], ["Ga", 0.5946, 0.457, 0.0], ["O", 0.9632, 0.3061, 0.6224], ["La", 0.4957, 0.2706, 0.3581], ["Ga", 0.8686, 0.9345, 0.3187], ["Ga", 0.4971, 0.6074, 0.437], ["Ga", 0.78, 0.2832, 0.3366], ["O", 0.4052, 0.8703, 0.2256], ["La", 0.277, 0.0238, 0.8373], ["Ga", 0.0354, 0.3324, 0.9421], ["O", 0.6419, 0.5018, 0.1374], ["O", 0.16, 0.267, 0.0223], ["O", 0.4887, 0.8965, 0.503], ["O", 0.8137, 0.6329, 0.5152], ["Ga", 0.0768, 0.4955, 0.1972], ["O", 0.4306, 0.4541, 0.993], ["O", 0.3862, 0.2564, 0.1718], ["Ga", 0.8918, 0.6802, 0.6533], ["O", 0.2129, 0.6276, 0.9926], ["O", 0.7476, 0.4021, 0.6397], ["O", 0.199, 0.6633, 0.7237], ["O", 0.6486, 0.5717, 0.8809], ["O", 0.0133, 0.4666, 0.0519], ["O", 0.9708, 0.541, 0.6748], ["La", 0.7954, 0.1507, 0.5729], ["La", 0.6837, 0.8242, 0.5368], ["Ga", 0.5363, 0.5725, 0.7586], ["O", 0.6323, 0.8368, 0.8927], ["O", 0.4537, 0.6949, 0.8179], ["O", 0.8224, 0.7579, 0.0008], ["O", 0.648, 0.0169, 0.6395], ["Ga", 0.7796, 0.2765, 0.9156], ["O", 0.3922, 0.6335, 0.3123], ["O", 0.5942, 0.7217, 0.3614], ["O", 0.4327, 0.146, 0.9028], ["La", 0.7437, 0.6026, 0.2524], ["Ga", 0.7311, 0.8593, 0.0887], ["O", 0.4167, 0.9031, 0.9638], ["O", 0.2368, 0.1999, 0.7027], ["La", 0.4357, 0.0711, 0.1149], ["O", 0.2682, 0.8465, 0.4334], ["Ga", 0.9698, 0.825, 0.957], ["O", 0.6805, 0.0145, 0.0649], ["O", 0.7815, 0.1596, 0.8018], ["Ga", 0.2354, 0.2899, 0.1626], ["O", 0.9137, 0.9742, 0.93], ["O", 0.4267, 0.162, 0.5416], ["Ga", 0.1075, 0.7878, 0.7598], ["O", 0.9971, 0.6898, 0.8667], ["O", 0.4127, 0.679, 0.0817], ["O", 0.3262, 0.3517, 0.4502], ["O", 0.8191, 0.9567, 0.4639], ["O", 0.9833, 0.0651, 0.6702], ["O", 0.0104, 0.8627, 0.3512], ["Ga", 0.4912, 0.7352, 0.2197], ["O", 0.0341, 0.8485, 0.102], ["O", 0.2443, 0.0277, 0.0557], ["O", 0.1757, 0.7133, 0.2287], ["O", 0.9694, 0.6048, 0.2514], ["O", 0.0652, 0.3876, 0.3194], ["Ga", 0.077, 0.207, 0.6746], ["Ga", 0.691, 0.5157, 0.5456], ["Ga", 0.1306, 0.5223, 0.7115], ["Ga", 0.2848, 0.2285, 0.5505], ["O", 0.4582, 0.4376, 0.7416], ["O", 0.5935, 0.6279, 0.613], ["Ga", 0.4989, 0.7652, 0.9599], ["La", 0.596, 0.032, 0.8501], ["O", 0.9104, 0.2059, 0.3987], ["Ga", 0.0234, 0.7584, 0.236], ["O", 0.0024, 0.7925, 0.6348], ["Ga", 0.4956, 0.0304, 0.5928], ["O", 0.2334, 0.4567, 0.1717], ["O", 0.1257, 0.4475, 0.8533], ["O", 0.1421, 0.1779, 0.2432], ["Ga", 0.9236, 0.0844, 0.8183], ["La", 0.3553, 0.3303, 0.8552], ["O", 0.1377, 0.1712, 0.4995], ["Ga", 0.2561, 0.7005, 0.3628], ["O", 0.163, 0.5899, 0.437], ["O", 0.2067, 0.9012, 0.6755], ["La", 0.9782, 0.4912, 0.4577], ["O", 0.5897, 0.4805, 0.427], ["O", 0.6034, 0.7637, 0.1083], ["O", 0.0425, 0.1949, 0.8441], ["O", 0.1791, 0.4193, 0.6124], ["Ga", 0.777, 0.1282, 0.1313], ["O", 0.126, 0.8748, 0.8905], ["O", 0.3744, 0.6068, 0.5359], ["O", 0.6966, 0.2264, 0.2156], ["Ga", 0.0759, 0.572, 0.9446], ["Ga", 0.271, 0.488, 0.5025], ["Ga", 0.0616, 0.23, 0.3625], ["O", 0.815, 0.4373, 0.3581], ["O", 0.8918, 0.3848, 0.8675], ["O", 0.8034, 0.8193, 0.2305], ["La", 0.0529, 0.0769, 0.0813], ["O", 0.636, 0.3151, 0.9457], ["O", 0.8937, 0.0514, 0.2112], ["O", 0.4356, 0.9678, 0.7273], ["La", 0.083, 0.9444, 0.5211]]}, "run_times": ["r²SCAN and HSE06 on the channel in our DFT code, 2 runs (3 to 12 atoms): 22 to 28 s each on 16 vCPUs (AMD EPYC, Intel Xeon).", "melt, quench and vibrations of the glass with PET-MAD, 6 runs (110 atoms): 2,266 to 2,457 s each on 4 vCPUs (AMD EPYC).", "r²SCAN relaxation of the glass in our DFT code, 6 runs (110 atoms): 172 to 294 s each on 16 vCPUs (AMD EPYC, Intel Xeon).", "levels of the glass in our DFT code, once with HSE06 and twice with dielectric-dependent PBE0, 6 runs (110 atoms): 344 to 837 s each on 16 vCPUs (AMD EPYC, Intel Xeon).", "melt and quench of the film with PET-MAD, 16 runs (137 atoms): 1,818 to 2,913 s each on 4 vCPUs (AMD EPYC).", "relaxation of the sheet on the film with PET-MAD and D3, 16 runs (173 atoms): 175 to 677 s each on 4 vCPUs (AMD EPYC, Intel Xeon).", "r²SCAN+rVV10 relaxation of the stack in our DFT code, 16 runs (173 atoms): 71 to 348 s each on 16 vCPUs (AMD EPYC, Intel Xeon)."]}